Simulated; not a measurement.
{"formula": "PtSe4", "space_group": "P2_1/c", "property": "electric field gradients and quadrupole couplings", "method": {"name": "r²SCAN+rVV10", "program": "dft", "known_error": "In our tests on 74 crystals, 83 quadrupole couplings of various elements lay typically 10% from the measured ones, and within 25% four times in five, though small ones can be far off."}, "notes": ["The gradients are for atoms at rest. Vzz is the tensor's principal value of largest size. A site's number counts its element's sites in the structure's order.", "Spin–orbit coupling is left out, which can move the gradients at and beside Pt. In our tests it moved some heavy elements' by next to nothing, and Bi's in Bi₂Se₃ by over half."], "caution": "Some of these results are doubtful; see the notes after them.", "values": {"sites": {"Pt": {"Vzz_1e21_V_per_m2": null}, "Se1": {"Vzz_1e21_V_per_m2": -29.6, "asymmetry": 0.74, "Vzz_axis": "at 86° to its shortest bond (to Se)"}, "Se2": {"Vzz_1e21_V_per_m2": -44.7, "asymmetry": 0.9, "Vzz_axis": "at 90° to its shortest bond (to Se)"}}}, "structure": {"cell": {"a": 6.639, "b": 4.978, "c": 6.886, "beta": 91.82}, "sites": [["Pt", "2a", 0, 0, 0], ["Se", "4e", 0.2007, 0.1945, 0.2816], ["Se", "4e", 0.2866, 0.6763, 0.9822]], "relaxed_in": "r²SCAN+rVV10", "starting_structure": "a calculated one from the Alexandria database"}, "ground_state": {"method": "r²SCAN+rVV10", "program": "dft", "energy_above_hull_meV_per_atom": 64, "magnetic_order": "none"}, "notes_on_the_results": {"notes": ["In 10²¹ V/m², Vzz comes out as −12.3 (asymmetry 0.72) at Pt. That isn't given as a value, since it's what is left of large parts that cancel, on which our codes have disagreed.", "By Löwdin's projections, Se1's p orbital along the axis of Vzz holds 1.59 electrons, and the two across it 1.24 each on average; Se2's p orbital along the axis of Vzz holds 1.76 electrons, and the two across it 1.26 each on average. These counts move charge from anions to cations, so they compare only between sites with like neighbours, and to about 0.03 electron. In our tests such counts followed large changes of a gradient, but not always those of about 10%.", "Where the asymmetry is near 1, Vzz's sign and axis say little."]}, "run_times": {"this_property": ["r²SCAN+rVV10 single point with electric field gradients, 2 runs (10 atoms): 22 s (880 k-points) and 30 s (1,782 k-points) on 16 vCPUs (AMD EPYC).", "r²SCAN+rVV10 single point (10 atoms, 392 k-points): 19 s on 16 vCPUs (AMD EPYC).", "Together these used 19 vCPU-minutes."]}}